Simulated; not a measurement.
{"formula": "ZrTi4In", "space_group": "Cmmm", "property": "relaxed structure and formation energy", "method": {"name": "r²SCAN", "program": "dft", "known_error": "On alloys and other crystals with few anions or none in our tests, it missed measured formation enthalpies by 0.05 eV per atom and volumes by 1.5% on average. Its competing phases and elements may have used any of our builds. Put on one zero, their energies agreed within 0.13 meV per atom in nine of ten, but about one magnetic run in fifty ended in another state."}, "notes": ["A learned potential took the relaxation's first steps, and DFT finished it. No distortion of lower symmetry was looked for, except any that an order of spins or orbitals brings, so the crystal may be unstable against one.", "The hull is built from a list of measured and predicted phases of these elements, in the same method. Most of those were relaxed by a learned potential and then loosely by DFT, which in a few left the potential's cell as it was.", "In our tests the cohesive energies of 22 transition metals missed by 0.4 eV per atom on average, and a compound carries its elements' errors in proportion.", "The states at the Fermi level are averaged over about 0.1 eV.", "A label such as Ti1 counts that element's sites, in the structure's order.", "The formation energy is relative to ω-Zr (lower in r²SCAN than its usual form), ω-Ti (lower in r²SCAN than its usual form) and tetragonal In.", "Our list of phases has no other structure of this formula, so none was compared.", "r²SCAN can give a metal moments that are too large, or that the real one lacks, and can choose the wrong order."], "values": {"formation_energy_eV_per_atom": -0.118, "energy_above_hull_meV_per_atom": 35, "cohesive_energy_eV_per_atom": 4.59, "band_gap_eV": 0.0, "states_at_fermi_level_per_eV_per_atom": 0.92, "unenhanced_sommerfeld_coefficient_mJ_per_K2_per_mol_of_atoms": 2.18, "density_g_per_cm3": 5.8, "volume_Å3_per_atom": 18.95, "magnetic_order": "antiferromagnetic", "kind_of_order_is_decided_in_this_method": true, "net_moment_μB_per_formula_unit": 0.0, "dimensions_of_bonding": 3, "is_polar": false, "nearest_neighbours_Å": {"Ti–Ti": 2.81, "Zr–Ti": 3.0, "Ti–In": 3.04}, "neighbours": {"Zr": "8 Ti (4 at 3.00 and 4 at 3.09 Å) and 4 In at 3.04 Å [cuboctahedron]", "Ti1": "8 Ti (4 at 2.81 and 4 at 3.04 Å), 2 In at 3.05 Å and 2 Zr at 3.09 Å [cuboctahedron]", "Ti2": "8 Ti (2 at 2.81, 2 at 2.90 and 4 at 3.04 Å), 2 Zr at 3.00 Å and 2 In at 3.04 Å [cuboctahedron]", "In": "8 Ti (4 at 3.04 and 4 at 3.05 Å) and 4 Zr at 3.04 Å [cuboctahedron]"}, "lowest_mixture_of_other_formulas": [{"formula": "Ti3In", "space_group": "I4/mmm", "share_of_atoms": 0.444, "formation_energy_eV_per_atom": -0.197, "structure_is_from": "the Materials Project"}, {"formula": "Ti", "share_of_atoms": 0.333}, {"formula": "Zr3In", "space_group": "Pm-3m", "share_of_atoms": 0.222, "formation_energy_eV_per_atom": -0.298, "structure_is_from": "the Materials Project"}], "energy_above_that_mixture_meV_per_atom": 35}, "structure": {"cell": {"a": 4.355, "b": 12.298, "c": 4.246}, "sites": [["Zr", "2a", 0, 0, 0], ["Ti", "4i", 0, 0.3221, 0], ["Ti", "4j", 0, 0.1723, 0.5], ["In", "2c", 0.5, 0, 0.5]], "relaxed_in": "r²SCAN", "before_relaxation": {"source": "a calculated one from the Alexandria database", "space_group": "Cmmm", "cell": {"a": 4.286, "b": 12.417, "c": 4.256}, "sites": [["Zr", "2a", 0, 0, 0], ["Ti", "4i", 0, 0.3229, 0], ["Ti", "4j", 0, 0.1734, 0.5], ["In", "2c", 0.5, 0, 0.5]]}}, "run_times": {"relaxation_and_ground_state": ["The learned potential PET-MAD, first guess at the structure, which DFT may not use (6 atoms): 13 s on 4 vCPUs (AMD EPYC).", "r²SCAN single point, 19 runs (6 atoms): from 7 s (400 k-points, light settings) to 65 s (768 k-points, spin-polarised) on 4 vCPUs (AMD EPYC), summing to 7.3 min.", "r²SCAN single point, 4 runs (12 atoms, spin-polarised, light settings): from 14 s (240 k-points) to 19 s (200 k-points) on 16 vCPUs (AMD EPYC), summing to 67 s.", "r²SCAN relaxation, 5 runs (6 atoms, 324 k-points, spin-polarised): from 14 s to 27 s (both of those: 7 steps) on 16 vCPUs (AMD EPYC), summing to 1.9 min.", "r²SCAN single point with band energies (6 atoms, 768 k-points, bands at 318 k-points, spin-polarised): 23 s on 16 vCPUs (AMD EPYC).", "Together these used 84 vCPU-minutes."]}}